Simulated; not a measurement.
{"formula": "Rb3KMg2Sn2", "space_group": "Pm", "property": "orbital make-up of the electronic states", "method": {"name": "r²SCAN, with Löwdin's projections of the states", "program": "our DFT code", "known_error": "In our tests on 61 crystals, our DFT code and VASP agreed within 0.05 eV on a centre and 1 point on a share nine times in ten, but another choice of orbitals often changes a share by 10 to 60% of itself, and typically moves a centre by 0.1 eV, or by 0.3 for an early metal's d and 0.7 for a metal's p."}, "notes": ["Our DFT code projects the states on free atoms' orbitals, made orthogonal by Löwdin's method, and our own script averages over energy, so counts and shares are approximate.", "A shell's centre is the mean energy of the middle 80% of its filled states, over all its element's atoms, and its marks are the means around their 10% and 90% points. Its count includes its share of the bonds, so a formally empty shell has one too.", "Energies are from the valence-band top, and states are counted down to −17 eV. A shell may have gaps between its marks, so its centre is a mean and needn't be a level. Weight in a distant band can pull a mark far out, and the centre too.", "The shares of the highest filled and the lowest empty state are means over any states that are degenerate with them. Those within 0.3 eV can differ, since a flatter band nearby can outweigh that state.", "These states are calculated without spin–orbit coupling, which would split Rb 4p and Sn 5p."], "caution": "Some of these results are doubtful; see the notes after them.", "structure": {"cell": {"a": 7.193, "b": 6.641, "c": 7.303, "beta": 103.91}, "sites": [["Rb", "1a", 0, 0, 0], ["Rb", "1a", 0.3428, 0, 0.6649], ["Rb", "1b", 0.0747, 0.5, 0.3894], ["K", "1b", 0.7307, 0.5, 0.724], ["Mg", "2c", 0.5388, 0.2499, 0.1974], ["Sn", "1a", 0.7861, 0, 0.4504], ["Sn", "1b", 0.2947, 0.5, 0.9413]], "relaxed_in": "r²SCAN", "starting_structure": "a calculated one from the Open Quantum Materials Database"}, "values": {"filled_shells": {"Rb 4p": {"electrons_per_atom": 6.0, "centre_eV": -12.49, "lower_mark_eV": -12.6, "upper_mark_eV": -12.3}, "K 3p": {"electrons_per_atom": 6.0, "centre_eV": -15.38, "lower_mark_eV": -15.4, "upper_mark_eV": -15.3}, "Sn 5s": {"electrons_per_atom": 1.7, "centre_eV": -6.43, "lower_mark_eV": -6.8, "upper_mark_eV": -4.0}, "Sn 5p": {"electrons_per_atom": 4.1, "centre_eV": -0.82, "lower_mark_eV": -2.3, "upper_mark_eV": -0.2}}, "shares_within_0.3_eV_of_the_valence_band_top_percent": {"Sn 5p": 85, "the rest": 15}, "shares_within_0.3_eV_of_the_conduction_band_bottom_percent": {"Sn 5p": 18, "Sn 5s": 2, "the rest": 80}, "shares_of_the_highest_filled_state_percent": {"Sn 5p": 90, "the rest": 10}, "shares_of_the_lowest_empty_state_percent": {"Sn 5s": 21, "Sn 5p": 13, "the rest": 65}}, "ground_state": {"method": "r²SCAN", "program": "our DFT code", "energy_above_hull_meV_per_atom": 2, "magnetic_order": "none"}, "notes_on_the_results": {"notes": ["The highest energy at which Rb 4p holds most of the states is −12.27 eV, and the next band begins 5.35 eV above that. The highest energy at which K 3p holds most of the states is −15.32 eV, and the next band begins 2.65 eV above that.", "The rest of the states lies in shells that aren't named, such as most elements' outer s, or in no orbital, as between the atoms. At the conduction-band bottom it is so large that the named shells are a poor description. Most metals' empty p shells aren't projected on, so their neighbours' counts and shares take in part of that weight.", "The remaining notes are on the crystal's structure and ground state.", "In r²SCAN, a gap as narrow as this crystal's is often half the real one, or less."]}, "run_times": {"this_property": ["Our DFT code, r²SCAN single point with density of states (8 atoms, 100 k-points, 576-point k-mesh for the density of states): 44 s on 16 vCPUs (Intel Xeon)."]}}